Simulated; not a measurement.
{"formula": "Ca2SiO4", "space_group": "P2_1/c", "property": "point defect", "of": {"defect": "Li on Ca's site", "site": ["Ca", "4e", 0.2952, 0.6562, 0.5688]}, "method": {"name": "r²SCAN supercell at one k-point, searched from several starting structures in PBEsol, corrected for its size, and set against HSE06's band edges", "program": "VASP 6.6.1, with our DFT code for the band edges and the permittivity, and pydefect 0.10.1 for the correction", "known_error": "Twenty-four acceptors' levels were 0.26 eV from measured ones on average, and mostly too deep, and localised holes were up to 0.8 eV too deep; formation energies were 0.5 eV off for Schottky and Frenkel pairs, nearly all in halides, and a like calculation of neutral oxygen vacancies was 0.8 eV off."}, "notes": ["The remaining notes are on the crystal's structure and ground state.", "A real form can lie above another if it is made at high pressure or temperature. DFT can also misrank two forms, as r²SCAN puts rutile above anatase, and hcp Co above bcc.", "The gap in r²SCAN is typically 20 to 30% too narrow, by our tests."], "caution": "Some of these results are doubtful; see the notes after them.", "structure": {"cell": {"a": 5.505, "b": 6.738, "c": 10.387, "beta": 117.03}, "sites": [["Ca", "4e", 0.017, 0.0023, 0.2985], ["Ca", "4e", 0.2952, 0.6562, 0.5688], ["Si", "4e", 0.3494, 0.2184, 0.5817], ["O", "4e", 0.1499, 0.1679, 0.1375], ["O", "4e", 0.2752, 0.1704, 0.9271], ["O", "4e", 0.2755, 0.5138, 0.0583], ["O", "4e", 0.3287, 0.7501, 0.3066]], "relaxed_in": "r²SCAN", "starting_structure": "a measured one from the Crystallography Open Database"}, "values": {"host_band_gap_eV": 6.64, "stable_charges": [0, -1], "further_charges_may_be_stable": true, "transition_levels": [{"charges": "0/-1", "above_valence_band_eV": 1.5, "below_conduction_band_eV": 5.15, "kind": "hole localised at the defect"}], "formation_energy_with_fermi_level_at_valence_band_top_eV": {"+1": 2.12, "0": 1.41, "-1": 2.9}, "formation_energy_with_fermi_level_in_mid_gap_eV": -0.42, "growth_for_these_energies": {"favours_the_defect": "most", "chemical_potentials_from_elements_at_0_K_eV": {"Li": -2.81, "Ca": -5.54}, "in_equilibrium_with": ["O₂ gas at 1000 K and 1 bar", "solid Ca₈Si₅O₁₈ from the Materials Project", "solid Li₂CaSiO₄ from the Materials Project"]}, "unpaired_electrons": {"0": 1, "-1": 0}, "capture_of_a_carrier": {"charge_before": 0, "captures": "electron", "zero_phonon_line_eV": 5.15, "relaxation_energy_eV": 1.66, "mean_phonon_energy_meV": 71, "huang_rhys_factor": 23.3, "classical_barrier_to_nonradiative_capture_eV": 1.84, "emission_peak_if_radiative_eV": 3.49, "emission_width_at_300_K_eV": 0.86}}, "ground_state": {"method": "r²SCAN", "program": "our DFT code", "energy_above_hull_meV_per_atom": 14, "magnetic_order": "none"}, "notes_on_the_results": {"notes": ["Charges from +1 to −1 were calculated, in a supercell of 112 atoms whose images lie 11.5 Å apart. There, at one mean-value k-point, away from Γ, VASP relaxed eight defect structures with PBEsol, and then, with r²SCAN, the best at each charge that the defect held. A relaxation stops, often at its first step in the second functional, once it is predicted to gain under 4 meV more in the first or 8 meV in the second, and that gain is counted. One that runs out of steps may have up to 50 meV left. The size correction (after Kumagai and Oba) uses a static permittivity of 11.0 to 13.6 by axis. Of two sites it is on the one that is lowest at a charge of −1, by 0.57 eV in PBEsol. Its other charges were started only there, and on another site its levels may differ.", "Aligned by the mean electrostatic potential, HSE06's valence-band top lies 0.80 eV below r²SCAN's, and its conduction-band bottom 0.20 eV above r²SCAN's, whose gap is 5.64 eV with the supercell's settings. Unless it is said below, a deep level stays put while those edges move, so its depth changes by that edge's shift.", "At the level (0/−1) the hole is localised on a pair of O that were 2.73 Å apart. Its energy is taken from the orbital that it empties, in the distorted cell with that orbital filled, since r²SCAN would spread it out, and moves with the valence-band top from r²SCAN to HSE06. It isn't known whether the defect can turn positive, since no starting structure put a second hole into the first one's distortion.", "At a charge of −1, it has 3 O at 1.83 to 2.16 Å, where Ca had 6 O at 2.23 to 2.62 Å (of which 3 O are now 3.35 to 3.52 Å away), and lies 1.0 Å off the site. At a charge of 0 the defect has the localised hole. It is shared by two O, which close from 2.73 to 2.27 Å and hold 50% and 38% of its orbital.", "At a charge of +1 it or the atoms near it can rearrange, but the best such structure that was found misses being stable by 0.71 eV where it comes nearest: it has 5 O at 2.07 to 2.34 Å, where Ca had 6 O at 2.23 to 2.62 Å (of which 2 O are now 2.95 to 3.17 Å away), and lies 0.7 Å off the site, and one O atom has moved 1.0 Å off its site.", "At a charge of 0 the defect can capture an electron from the conduction-band bottom, which frees 5.15 eV. The atoms then move, by 3.3 amu^½ Å in mass-weighted distance, and give 1.66 eV to phonons, so the emission peaks at 3.49 eV. Of that relaxation, 0.41 eV is the correction for the cell's size, mostly for the ions' polarisation beyond it. The motion and its forces are only those within the cell. By the forces that set off that motion, the phonons' mean energy is 71 meV, and so the Huang–Rhys factor is 23. That makes the band 0.81 eV wide at half its height in the cold, and 0.86 eV at 300 K. The two states' parabolas cross 1.8 eV up, which is the classical barrier to capture without light. Any error in HSE06's gap passes into these energies. Stiff modes rule the phonons' mean energy, so the Huang–Rhys factor is a lower bound. The electron is taken from its band's edge, though by this method it first traps itself in this crystal, by 0.65 eV, which would lower the zero-phonon line by as much. In our tests in GaN, this method's emission peaks were 0.15 to 0.9 eV too low.", "By this method a hole also traps itself in the perfect crystal, by 1.17 eV, so no more than the rest of its depth binds it to the defect.", "O₂ is taken as no richer than at 1000 K and 1 bar, and all else is at 0 K. With the Fermi level less than 3.74 eV below the conduction-band bottom its energy is below zero, so it would form until it had pushed the Fermi level back.", "Only the nearest neighbours are listed, so longer bonds may be left out. HSE06 often makes so wide a gap too narrow, by a few tenths of an eV or, in the widest, by over 2 eV, so levels may lie further from one edge or both than is given, and one just inside the true gap may be missed. The edges' error also passes into the formation energies of charged states, and of those with a shallow or localised carrier.", "The remaining notes are on the crystal's structure and ground state.", "The crystal lies 14 meV per atom above another structure of this formula, a measured one (COD 9014595) in space group Pnma."]}, "run_times": {"this_property": ["Our DFT code, r²SCAN single point (28 atoms, 30 k-points): 12 s on 4 vCPUs (AMD EPYC).", "Our DFT code, HSE06 single point (28 atoms, 18 k-points): 55 s on 16 vCPUs (AMD EPYC).", "Our DFT code, r²SCAN single point with band energies (28 atoms, 72 k-points, bands at 4 k-points): 8 s on 16 vCPUs (AMD EPYC).", "Our DFT code, r²SCAN DFPT Γ-point phonons, permittivity and Born charges with their ground state (28 atoms, 30 k-points, further k-points of its own for the field's response): 61 s on 16 vCPUs (AMD EPYC).", "pydefect, finite-size charge corrections, 18 runs: 2 to 4 s each on 4 vCPUs (AMD EPYC), summing to 54 s.", "Its runs, timed or not, include those on the perfect crystal, and any on an element, but not those behind its hull of competing phases."]}}